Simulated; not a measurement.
{"formula": "B4C", "space_group": "Cm", "property": "the volume at which its energy is least, and the bulk modulus", "method": {"name": "AFQMC on the volume, starting from the crystal as relaxed in r²SCAN", "program": "Our DFT code; VASP 6.6.1", "by_quantity": ["bulk modulus: AFQMC, under hydrostatic pressure; in a supercell of 15 atoms, carried to the infinite crystal by the RPA", "volume: AFQMC; in a supercell of 15 atoms, carried to the infinite crystal by the RPA"], "in_general": "Auxiliary-field quantum Monte Carlo (AFQMC), without a constraint, in a supercell of up to 168 electrons, carried to the infinite crystal by Hartree–Fock and the random-phase approximation (RPA). It takes three volumes, without vibrations. For twelve simple crystals its volumes lay 0.9% above the measurements in Goldzak et al. (2022) on average, and r²SCAN's 1.2%. Its bulk moduli missed by 2% (at most 8%), and r²SCAN's by 3%. Our DFT code does the random walk, with harder atomic datasets than a ground state's, at their own cutoff. VASP gives Hartree–Fock and the RPA. Our own scripts choose the supercells, extrapolate in the basis and the k-mesh, and add the parts.", "caveats": ["Our DFT code calculated the energy by auxiliary-field quantum Monte Carlo (AFQMC) at 6.53, 7.22 and 7.97 Å³ per atom, in a supercell of 15 atoms at one k-point, with a basis made from PBEsol's orbitals. VASP carried it to the infinite crystal by the random-phase approximation (RPA) on Hartree–Fock orbitals. The cell's shape changes as it does under a slight pressure in r²SCAN. At each volume, r²SCAN relaxed the atoms.", "The errors are judged from the walk's noise, and from our tests on other crystals against measurements and in larger supercells.", "Real boron carbide has mostly B₁₁C icosahedra and C–B–C chains, and is rhombohedral because the C takes different places in different icosahedra. In this ordered monoclinic model it always takes the same."]}, "notes": ["Our DFT code calculated the energy by auxiliary-field quantum Monte Carlo (AFQMC) at 6.53, 7.22 and 7.97 Å³ per atom, in a supercell of 15 atoms at one k-point, with a basis made from PBEsol's orbitals. VASP carried it to the infinite crystal by the random-phase approximation (RPA) on Hartree–Fock orbitals. The cell's shape changes as it does under a slight pressure in r²SCAN. At each volume, r²SCAN relaxed the atoms.", "The errors are judged from the walk's noise, and from our tests on other crystals against measurements and in larger supercells. The curve's shape is r²SCAN's: the volume takes only its slope from AFQMC, and the bulk modulus its curvature too."], "values": {"volume_by_AFQMC_in_Å³_per_atom": 7.22, "correction_by_AFQMC_to_the_volume_in_%": 0, "bulk_modulus_by_AFQMC_in_GPa": 241}, "structure": {"cell": {"a": 8.753, "b": 5.594, "c": 5.045, "beta": 118.8}, "sites": [["B", "2a", 0, 0, 0], ["B", "2a", 0.1852, 0, 0.6568], ["B", "2a", 0.3834, 0, 0.6312], ["B", "2a", 0.6939, 0, 0.8083], ["B", "4b", 0.0249, 0.1625, 0.324], ["B", "4b", 0.1327, 0.2568, 0.1185], ["B", "4b", 0.2509, 0.2543, 0.5141], ["B", "4b", 0.3566, 0.161, 0.304], ["C", "2a", 0.1965, 0, 0.9944], ["C", "2a", 0.5729, 0, 0.9232], ["C", "2a", 0.8177, 0, 0.701]], "relaxed_in": "r²SCAN", "starting_structure": "a calculated one from the Materials Project"}, "notes_on_the_results": {"notes": ["Volume by AFQMC: 7.22 ± 0.08 Å³ per atom, with the atoms at rest, which is all but the same as r²SCAN's 7.22.", "Bulk modulus by AFQMC: 241 ± 15 GPa, at that volume. On the same path r²SCAN gives 244 GPa, at its own volume.", "From the smallest volume to the largest, AFQMC's energy changes by −6 meV per atom, and r²SCAN's by −5. Of AFQMC's, Hartree–Fock gives −41, the RPA's correlation 72 and the walk −37.", "Found in the same way, and set against r²SCAN's, the volume with Hartree–Fock alone is about 2% larger, and with the RPA on Hartree–Fock orbitals it is about 2% smaller."], "on_the_method": {"uncertainty_of_the_calculation": {"bulk modulus": "15 GPa", "volume": "0.08 Å³ per atom"}}}, "run_times": {"this_calculation": ["Our DFT code, PBEsol ground state (15 atoms, 3×3×3 k-mesh): 2 s on 4 vCPUs (Intel Xeon).", "Our DFT code, r²SCAN relaxation in a fixed cell, 7 runs (15 atoms, 392 k-points): from 19 s (3 steps) to 55 s (5 steps) on 16 vCPUs, summing to 4.6 min.", "Our DFT code, free-projection AFQMC energy with its PBEsol orbitals, 3 runs (15 atoms, 1 k-point, 48 correlated electrons, 156 orbitals): from 9.3 min to 13 min (both of those: statistical error of 0.5 meV per atom) on 16 vCPUs (Intel Xeon), summing to 33 min."]}}